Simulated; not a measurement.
{"material": "Cr(110) on TiO₂-ended BaTiO₃(001) (cubic perovskite structure)", "family": "metal films on oxides and halides", "design": {"metal": "Cr(110)", "substrate": "BaTiO3(001):TiO2"}, "interface": "Cr(110) on TiO₂-ended BaTiO₃(001) (cubic perovskite structure)", "metal_structure": "bcc", "model": "A clean film on a clean face, at 0 K. It is strained to a common cell with at least six of its atoms to a layer, and never to a smaller one or a multiple of that, even where the two lattices match, so it usually meets the face at many different sites. The work of adhesion is the work to part them, or twice the metal's surface energy if that is less. The contact angle follows from it by the Young–Dupré equation.", "method": "r²SCAN+rVV10 with PAW at 450 eV, in our DFT code. The learned potential PET-MAD searched for the face's reconstruction and the film's placing, and DFT relaxed the lowest that it found, with the ceramic's lower half held and the film's outer layers rigid. There is no dipole correction. Each material's crystal and surface energy, and an insulator's band edges, were calculated once beforehand, and aren't among this design's timed runs.", "check_against_measurements": {"summary": "The work of adhesion was compared with published wetting, mostly read at second hand (Harding 1970, Ogino 1973, Li 1992, Gladkikh 2015, and others). Nearly all is of liquid drops, whose works were divided by 0.78, the median ratio of the liquids' measured tensions to the calculated surface energies. On 46 pairs, changes were 0.73 J/m² off, against 0.84 for predicting none, but changes of substrate alone were no better than predicting none, and Fe, Co and Ni on silica came out about 1 J/m² too low. So the least change is supported only for a change of metal. A single contact angle, fitted to all pairs, does better, at 0.60. Pairs that reacted in the laboratory were left out, though some are allowed here, such as Ti on MgO. The angle was not scored, and the height and the barrier are unchecked. Three pairs that were found later, on Y₂O₃ and BaTiO₃, were missed by 0.4 to 0.6 J/m², and leave those figures nearly as they are. Only 16 of the listed crystals were compared, so the rest are unchecked, as are films of Sb, Bi and compounds.", "properties": {"work of adhesion": {"bar": "missed, with an error in a change of 0.73 J/m² where at most 0.45 was allowed, and 73% of signs right where 80% were needed", "least_change_taken_as_resolved": "0.8 J/m²"}}, "failed": {"a work of adhesion's change between two substrates": "an error in a change of 0.68 J/m², against a bar of 0.45 and 0.60 for predicting no change"}}, "warnings": ["A barrier below about 1 eV may be no barrier at all, since r²SCAN's Fermi level stops near its own conduction edge, which lies up to 0.8 eV below HSE06's.", "This method makes chromium far too magnetic, with 2.4 to 2.8 μB inside test films and a lattice constant of 2.945 Å in our DFT code, and 2.7 μB and 2.950 Å for the crystal in VASP, against a measured 0.62 μB and 2.884 Å (as quoted by Harris-Lee et al. 2021, arXiv:2103.02532). Held nonmagnetic, in cells of other strains, its surface energy was a quarter higher, and its work to part about 0.1 J/m² higher on three oxides and 1.0 higher on one nitride. So its values needn't be real chromium's.", "The pair was screened for reactions by a potential with no spin, which can miss this metal's.", "There is no Hubbard U, and no spin unless the metal is a magnet, so electrons that pass to the oxide's cations are poorly described."], "caution": "Some of these results are doubtful; see the notes after them.", "work_of_adhesion_J_per_m2": 2.21, "work_to_part_J_per_m2": 2.21, "work_to_part_before_sides_relax_J_per_m2": 3.17, "work_to_part_by_PET_MAD_J_per_m2": 2.45, "given_back_as_sides_relax_J_per_m2": {"film": 0.14, "ceramic": 0.81}, "contact_angle_degrees": 107, "metal_surface_energy_J_per_m2": 3.13, "ceramic_surface_energy_mean_of_both_faces_J_per_m2": 1.28, "first_layer_above_highest_ceramic_atom_angstrom": 1.63, "first_layer_to_nearest_ceramic_atom": {"Cr–Ba": {"least_angstrom": 4.17, "mean_angstrom": 4.46, "film_atoms": 8, "film_atoms_near_the_least": 6, "near_means_within_angstrom": 0.35}, "Cr–O": {"least_angstrom": 2.05, "mean_angstrom": 2.15, "film_atoms": 8, "film_atoms_near_the_least": 8, "near_means_within_angstrom": 0.35}, "Cr–Ti": {"least_angstrom": 2.45, "mean_angstrom": 2.71, "film_atoms": 8, "film_atoms_near_the_least": 6, "near_means_within_angstrom": 0.35}}, "in_the_top_angstrom_of_a_cell_of_the_bare_face": "2 O and 1 Ti", "area_angstrom2": 47.6, "film_principal_strains": [0.0142, -0.0438], "angle_as_laid_between_film_shortest_in_plane_bond_and_face_shortest_repeat_degrees": 11.3, "k_mesh": [5, 3, 1], "electron_barrier_with_HSE06_edges_eV": -0.14, "ceramic_HSE06_gap_on_its_mesh_eV": 3.25, "barrier_range_over_the_middle_atoms_eV": 0.68, "barrier_definition": "The bulk's HSE06 conduction edge, lined up on the electrostatic potential at the slab's middle atoms, less the slab's r²SCAN+rVV10 Fermi level. The range is the span of those atoms' line-ups. That span is between single sites of a thin, relaxed slab, and isn't the mean's error. In 173 test designs the innermost atoms alone moved the mean by at most about 0.25 eV.", "bulk_HSE06_and_r2SCAN_edges_seconds_on_16_CPUs": 14, "structure_relaxed_by_PET_MAD": {"cell_angstrom": [[3.982, 3.982, 0.0], [-7.965, 3.982, 0.0], [0.0, 0.0, 28.999]], "elements": ["Ba", "Ba", "Ba", "O", "O", "O", "Ti", "Ti", "Ti", "O", "O", "O", "O", "O", "O", "Ba", "Ba", "Ba", "O", "O", "O", "Ti", "Ti", "Ti", "O", "O", "O", "O", "O", "O", "Ba", "Ba", "Ba", "O", "O", "O", "Ti", "Ti", "Ti", "O", "O", "O", "O", "O", "O", "Cr", "Cr", "Cr", "Cr", "Cr", "Cr", "Cr", "Cr", "Cr", "Cr", "Cr", "Cr", "Cr", "Cr", "Cr", "Cr", "Cr", "Cr", "Cr", "Cr", "Cr", "Cr", "Cr", "Cr", "Cr", "Cr", "Cr", "Cr", "Cr", "Cr", "Cr", "Cr"], "positions_angstrom": [[-3.976, 3.989, 5.522], [0.006, 0.007, 5.522], [0.006, 3.989, 5.522], [-1.995, 5.97, 5.5], [1.987, 1.987, 5.5], [-1.995, 1.987, 5.5], [-1.978, 5.988, 7.386], [2.004, 2.006, 7.386], [-1.978, 2.006, 7.386], [-3.99, 5.969, 7.413], [-0.008, 1.987, 7.413], [-0.008, 5.969, 7.413], [-1.995, 3.974, 7.413], [-5.978, 3.974, 7.413], [1.987, 3.974, 7.413], [-3.982, 3.982, 9.457], [0.0, 0.0, 9.457], [-0.0, 3.982, 9.457], [-1.991, 5.974, 9.457], [1.991, 1.991, 9.457], [-1.991, 1.991, 9.457], [-2.015, 5.955, 11.349], [1.958, 1.942, 11.41], [-2.04, 1.957, 11.413], [-3.937, 5.988, 11.478], [0.03, 1.999, 11.487], [-3.967, 2.01, 11.453], [-1.983, 4.032, 11.479], [-5.948, 3.998, 11.455], [2.005, 4.007, 11.49], [-3.953, 4.004, 13.444], [-4.008, 7.951, 13.415], [-0.015, 3.961, 13.4], [-1.927, 6.059, 13.546], [2.038, 1.911, 13.476], [-2.052, 2.042, 13.45], [-1.961, 5.967, 15.43], [-6.082, 6.06, 15.473], [-1.942, 1.917, 15.462], [-3.911, 5.952, 15.734], [-0.026, 1.882, 15.438], [-3.935, 2.236, 15.882], [-1.855, 4.094, 15.716], [-6.063, 3.96, 16.09], [1.861, 3.975, 15.416], [-1.12, 6.834, 17.555], [-4.193, 9.807, 17.492], [0.83, 8.782, 17.432], [-6.126, 7.776, 17.489], [-0.83, 4.107, 17.505], [-3.792, 7.22, 17.37], [1.106, 6.174, 17.686], [-1.787, 9.127, 17.71], [0.248, 5.225, 19.472], [-2.724, 8.234, 19.481], [2.257, 7.236, 19.431], [-4.699, 6.256, 19.441], [-2.229, 5.756, 19.391], [-5.198, 8.741, 19.438], [-0.212, 7.76, 19.479], [-3.198, 10.731, 19.451], [-1.228, 6.738, 21.416], [-4.215, 9.725, 21.416], [0.763, 8.729, 21.416], [-6.206, 7.733, 21.416], [-0.73, 4.249, 21.416], [-3.717, 7.236, 21.416], [1.261, 6.24, 21.416], [-1.726, 9.227, 21.416], [0.265, 5.244, 23.499], [-2.722, 8.231, 23.499], [2.256, 7.236, 23.499], [-4.713, 6.24, 23.499], [-2.224, 5.742, 23.499], [-5.211, 8.729, 23.499], [-0.233, 7.733, 23.499], [-3.22, 10.72, 23.499]]}, "structure_relaxed_by_DFT": {"cell_angstrom": [[3.982, 3.982, 0.0], [-7.965, 3.982, 0.0], [0.0, 0.0, 28.999]], "elements": ["Ba", "Ba", "Ba", "O", "O", "O", "Ti", "Ti", "Ti", "O", "O", "O", "O", "O", "O", "Ba", "Ba", "Ba", "O", "O", "O", "Ti", "Ti", "Ti", "O", "O", "O", "O", "O", "O", "Ba", "Ba", "Ba", "O", "O", "O", "Ti", "Ti", "Ti", "O", "O", "O", "O", "O", "O", "Cr", "Cr", "Cr", "Cr", "Cr", "Cr", "Cr", "Cr", "Cr", "Cr", "Cr", "Cr", "Cr", "Cr", "Cr", "Cr", "Cr", "Cr", "Cr", "Cr", "Cr", "Cr", "Cr", "Cr", "Cr", "Cr", "Cr", "Cr", "Cr", "Cr", "Cr", "Cr"], "positions_angstrom": [[-3.976, 3.989, 5.522], [0.006, 0.007, 5.522], [0.006, 3.989, 5.522], [-1.995, 5.97, 5.5], [1.987, 1.987, 5.5], [-1.995, 1.987, 5.5], [-1.978, 5.988, 7.386], [2.004, 2.006, 7.386], [-1.978, 2.006, 7.386], [-3.99, 5.969, 7.413], [-0.008, 1.987, 7.413], [-0.008, 5.969, 7.413], [-1.995, 3.974, 7.413], [-5.978, 3.974, 7.413], [1.987, 3.974, 7.413], [-3.982, 3.982, 9.457], [0.0, 0.0, 9.457], [0.0, 3.982, 9.457], [-1.991, 5.974, 9.457], [1.991, 1.991, 9.457], [-1.991, 1.991, 9.457], [-1.98, 5.984, 11.382], [1.99, 1.976, 11.362], [-2.005, 1.989, 11.363], [-3.979, 5.97, 11.479], [-0.01, 1.986, 11.48], [-3.977, 1.992, 11.442], [-1.996, 3.987, 11.479], [-5.973, 3.99, 11.441], [1.986, 3.973, 11.48], [-3.962, 4.003, 13.431], [-4.003, 7.939, 13.394], [-0.023, 3.962, 13.392], [-1.895, 6.075, 13.494], [1.999, 1.92, 13.502], [-2.059, 1.999, 13.498], [-2.006, 5.954, 15.418], [-6.046, 5.98, 15.38], [-1.984, 1.921, 15.374], [-3.921, 6.001, 15.648], [-0.059, 1.814, 15.47], [-3.927, 2.136, 15.934], [-1.933, 4.044, 15.642], [-5.86, 4.043, 15.943], [1.811, 3.928, 15.467], [-1.168, 6.813, 17.549], [-4.242, 9.725, 17.506], [0.749, 8.736, 17.465], [-6.22, 7.719, 17.504], [-0.819, 4.173, 17.531], [-3.8, 7.17, 17.536], [1.148, 6.166, 17.749], [-1.812, 9.133, 17.756], [0.211, 5.214, 19.675], [-2.767, 8.192, 19.678], [2.22, 7.216, 19.662], [-4.747, 6.22, 19.664], [-2.257, 5.723, 19.62], [-5.242, 8.703, 19.655], [-0.268, 7.713, 19.683], [-3.261, 10.705, 19.655], [-1.268, 6.714, 21.754], [-4.254, 9.701, 21.754], [0.724, 8.705, 21.754], [-6.246, 7.71, 21.754], [-0.77, 4.225, 21.754], [-3.757, 7.212, 21.754], [1.221, 6.216, 21.754], [-1.765, 9.203, 21.754], [0.226, 5.221, 23.836], [-2.761, 8.208, 23.836], [2.217, 7.212, 23.836], [-4.752, 6.216, 23.836], [-2.263, 5.719, 23.836], [-5.25, 8.705, 23.836], [-0.272, 7.71, 23.836], [-3.259, 10.697, 23.836]]}, "notes_on_the_results": {"known_limit": "The size of a negative barrier is unsure. Such a value says only that this method finds no barrier, with r²SCAN+rVV10's Fermi level above even HSE06's bulk conduction edge. Electrons can then enter the ceramic and bend its bands over 1 to 3 nm, so the value depends on the depth at which it's read, which here is the middle of a thin slab. On TiO₂ and titanates, and less so on NaTaO₃ and WO₃, a negative value may come more from the line-up than from bending, as it depends on which atoms place the edge. Which atoms place the edge correctly wasn't established.", "warnings": ["The ceramic's top, from which the height is taken, is at its highest O, and 0.48 Å above the bare face's. Of the atoms in its outer 1 Å, 4 of 6 O have risen by 0.19 to 0.50 Å. The rest have kept their heights within 0.1 Å."]}, "run_times": ["search of a film's placings with PET-MAD (77 atoms): 86 s on 16 vCPUs (AMD EPYC).", "r²SCAN+rVV10 relaxation of a slab in our DFT code, 6 runs (32 to 77 atoms): 47 to 976 s each on 16 vCPUs (AMD EPYC, Intel Xeon).", "r²SCAN+rVV10 levels of a slab in our DFT code (77 atoms): 90 s on 16 vCPUs (AMD EPYC)."]}